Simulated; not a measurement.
{"formula": "YSc2N", "space_group": "R-3m", "property": "orbital make-up of the electronic states", "method": {"name": "r²SCAN, with Löwdin's projections of the states", "program": "our DFT code", "known_error": "In our tests on 61 crystals, our DFT code and VASP agreed within 0.05 eV on a centre and 1 point on a share nine times in ten, but another choice of orbitals often changes a share by 10 to 60% of itself, and typically moves a centre by 0.1 eV, or by 0.3 for an early metal's d and 0.7 for a metal's p."}, "notes": ["Our DFT code projects the states on free atoms' orbitals, made orthogonal by Löwdin's method, and our own script averages over energy, so counts and shares are approximate.", "A shell's centre is the mean energy of the middle 80% of its filled states, over all its element's atoms, and its marks are the means around their 10% and 90% points. Its count includes its share of the bonds, so a formally empty shell has one too.", "What a shell has below the lowest energy that is counted, as in the 2s bands of N, O and F, is left out, so its count can be short.", "Energies are from the Fermi level, and states are counted down to −12 eV. A shell may have gaps between its marks, so its centre is a mean and needn't be a level. Weight in a distant band can pull a mark far out, and the centre too.", "Densities of states are of both spins, and are converged to about 5%, except beside narrow peaks and in dips. Those at the Fermi level are averaged over about 0.1 eV, so beside a steep edge they take in its tail.", "The rest of the states lies in shells that aren't named, such as most elements' outer s, or in no orbital, as between the atoms. Most metals' empty p shells aren't projected on, so their neighbours' counts and shares take in part of that weight.", "The d shells of Y and Sc are wide enough to take in part of the neighbours' states, so their weight in the filled states and at the Fermi level can be too high.", "The remaining notes are on the crystal's structure and ground state.", "r²SCAN can give a metal moments that are too large, or that the real one lacks, and can choose the wrong order."], "structure": {"cell": {"a": 3.287, "c": 25.457}, "sites": [["Y", "3a", 0, 0, 0], ["Sc", "6c", 0, 0, 0.2142], ["N", "3b", 0, 0, 0.5]], "relaxed_in": "r²SCAN", "starting_structure": "a calculated one from the Alexandria database"}, "values": {"filled_shells": {"Y 4d": {"electrons_per_atom": 2.3, "centre_eV": -0.91, "lower_mark_eV": -1.7, "upper_mark_eV": -0.3}, "Sc 3d": {"electrons_per_atom": 1.6, "centre_eV": -2.05, "lower_mark_eV": -4.7, "upper_mark_eV": -0.2}, "N 2p": {"electrons_per_atom": 4.2, "centre_eV": -4.11, "lower_mark_eV": -5.0, "upper_mark_eV": -3.3}}, "states_at_the_fermi_level_per_eV_per_atom": 0.79, "mean_states_per_eV_per_atom_in_ranges_from_the_fermi_level": {"−1.5 to 0 eV": 0.78, "−0.3 to 0 eV": 0.76, "0 to 0.3 eV": 0.47, "0 to 1.5 eV": 0.85}, "shares_at_the_fermi_level_percent": {"Sc 3d": 58, "Y 4d": 29, "N 2p": 1, "the rest": 12}, "states_at_the_fermi_level_per_eV_per_atom_of_its_element": {"Y 4d": 0.9, "Sc 3d": 0.91, "N 2p": 0.035}}, "ground_state": {"method": "r²SCAN", "program": "our DFT code", "energy_above_hull_meV_per_atom": 127, "magnetic_order": "antiferromagnetic"}, "notes_on_the_results": {"notes": ["Within 1.5 eV of the Fermi level the density of states, per eV and atom and averaged over about 0.1 eV, is highest (1.16) at −1.00 eV. It stays above half of that from −1.38 to +0.08 eV. Within 1.5 eV of the Fermi level it is lowest (0.36) at the lower end of that range."]}, "run_times": {"this_property": ["Our DFT code, r²SCAN single point with density of states (8 atoms, 12×12×12 k-mesh, 23×23×23 k-mesh for the density of states, spin-polarised): 1.9 min on 16 vCPUs (AMD EPYC)."]}}